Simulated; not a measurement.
{"formula": "Co4RhPt3", "space_group": "C2/m", "property": "plasma frequency and Fermi velocity", "method": {"name": "r²SCAN", "program": "The DFT code and BoltzTraP2 26.3.1", "known_error": "In our tests on 28 metals, its plasma frequencies missed the measured ones by 13% in the median and were mostly too high, most of all in the magnets Fe and FeSn, at 1.7 and 2.6 times the measured."}, "notes": ["BoltzTraP2 interpolated the bands from 4225 irreducible k-points. The sums over the Fermi surface are at 300 K, without spin–orbit coupling. The plasma frequency is Drude's, unscreened. All electrons are taken to have one mean free path λ, which isn't calculated. Correlations that make electrons heavier are left out.", "These are the figures of the magnetic order that is given, and can change much with that order.", "The remaining notes are on the crystal's structure and ground state.", "r²SCAN puts the magnetic metals Cr, Fe and Co too low in energy beside many of their compounds, so one that has been made can seem unstable, most of all where that element is among its competing phases.", "r²SCAN can give a metal moments that are too large, or that the real one lacks, and can choose the wrong order."], "structure": {"cell": {"a": 17.596, "b": 2.685, "c": 4.607, "beta": 104.69}, "sites": [["Co", "4i", 0.2471, 0, 0.2813], ["Co", "4i", 0.369, 0, 0.7056], ["Rh", "2a", 0, 0, 0], ["Pt", "2d", 0, 0.5, 0.5], ["Pt", "4i", 0.1342, 0, 0.7983]], "relaxed_in": "r²SCAN", "starting_structure": "a calculated one from the Alexandria database"}, "values": {"plasma_frequency_eV": 5.47, "rms_fermi_velocity_1e5_m_per_s": 4.71, "resistivity_times_mean_free_path_1e-16_ohm_m2": 9.35, "lowest_plasma_frequency_eV": 4.11, "highest_plasma_frequency_eV": 6.65, "resistivity_times_mean_free_path_along_best_axis_1e-16_ohm_m2": 5.99, "resistivity_times_mean_free_path_along_worst_axis_1e-16_ohm_m2": 18.6, "spin_polarisation_of_current_percent": 41}, "ground_state": {"method": "r²SCAN", "program": "dft", "energy_above_hull_meV_per_atom": 63, "magnetic_order": "ferromagnetic"}, "notes_on_the_results": {"notes": ["The plasma frequency is 6.65 eV along b, 5.35 at 3° from c and 4.11 at 3° from the normal to the bc plane, with a root mean square of 5.47.", "The resistivity times λ is 5.99 × 10⁻¹⁶ Ω m² along b, 10.0 at 2° from c and 18.6 at 2° from the normal to the bc plane, with a harmonic mean of 9.35.", "The mean plasma frequency is 4.59 eV for the majority spin and 2.97 eV for the minority spin, which add in squares. In these sums the two spins have 0.18 and 0.50 states per eV and atom, with root-mean-square velocities of 7.70 and 2.98 × 10⁵ m/s. With one relaxation time, the current's spin polarisation is 41%, in favour of the majority spin."]}, "run_times": {"this_property": ["r²SCAN single point with band energies, 20 runs (8 atoms, 972 k-points, spin-polarised): from 54 s (bands at 423 k-points) to 1.8 min (bands at 221 k-points) on 16 vCPUs (Intel Xeon), summing to 24 min.", "BoltzTraP2, band interpolation and Boltzmann transport, 3 runs (8 atoms): from 27 s (22 bands, 221 irreducible k-points) to 43 s (23 bands, 1,662 irreducible k-points) on 4 vCPUs (Intel Xeon), summing to 1.7 min.", "BoltzTraP2, band interpolation and Boltzmann transport (8 atoms, 23 bands, 4,225 irreducible k-points): 66 s on 32 vCPUs (AMD EPYC).", "Together these used 7.1 vCPU-hours."]}}